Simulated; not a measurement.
{"formula": "CuNb3O8", "space_group": "P2_1/c", "property": "an insulator's optical gap, which is its quasiparticle gap less the exciton's binding", "method": {"name": "G₀W₀ with the Bethe–Salpeter equation, starting from the crystal as relaxed in r²SCAN", "program": "dft", "as_run": ["Optical gap by G₀W₀ and the Bethe–Salpeter equation, in the DFT code, from r²SCAN's states on its structure from r²SCAN. Spin–orbit coupling, phonons and the ions' screening are left out."], "by_quantity": ["optical gap: G₀W₀ and the Bethe–Salpeter equation, for the lowest exciton, which may be dark or indirect; estimated for the indirect exciton, with the direct one at 1.01 eV"], "in_general": "The lowest singlet exciton's binding energy is taken off G₀W₀'s gap from r²SCAN. Spin–orbit coupling, phonons and the ions' screening are left out. The result missed 45 measured optical gaps above 3 eV by 0.4 eV on average, against HSE06's 0.8. It averaged 0.3 eV too low above 5 eV. Those tests extrapolated the basis, where this calculation takes the DFT code's correction for it, and their errors needn't hold where compact d or f levels form a band edge. The DFT code calculates the quasiparticle levels and solves the equation. Our own scripts extrapolate both in k-points, apply the DFT code's correction for the incomplete basis, subtract the binding from the gap, and use the Wannier–Mott formula for an exciton that is too wide.", "caveats": ["No parameter was fitted to measurement, but r²SCAN is G₀W₀'s usual start here because it came nearest to measured gaps in tests, which may have included this crystal."]}, "notes": ["Optical gap by G₀W₀ and the Bethe–Salpeter equation, in the DFT code, from r²SCAN's states on its structure from r²SCAN. Spin–orbit coupling, phonons and the ions' screening are left out."], "caution": "Some of these results are doubtful; see the notes after them.", "values": {"optical_gap_by_G₀W₀_and_the_Bethe–Salpeter_equation_in_eV": "0.96 (estimated for the indirect exciton, with the direct one at 1.01 eV)", "energy_of_the_lowest_direct_exciton_by_G₀W₀_and_the_Bethe–Salpeter_equation_in_eV": 1.01, "excess_of_the_least_direct_gap_over_the_band_gap_by_G₀W₀_before_the_exciton_in_eV": 0.05, "binding_energy_of_the_exciton_that_the_optical_gap_counts_in_eV": 0.28, "band_gap_by_G₀W₀_before_the_exciton_in_eV": 1.24, "is_found_to_have_a_dark_or_weak_lowest_exciton_with_no_bright_line_within_0.4_eV_(counted_as_no_if_its_brightness_isn't_calculated)": false}, "structure": {"cell": {"a": 7.523, "b": 5.047, "c": 15.314, "beta": 107.35}, "sites": [["Cu", "4e", 0.2409, 0.244, 0.0801], ["Nb", "4e", 0.0164, 0.7448, 0.1645], ["Nb", "4e", 0.2478, 0.7494, 0.4242], ["Nb", "4e", 0.4911, 0.2378, 0.3324], ["O", "4e", 0.0032, 0.0692, 0.0987], ["O", "4e", 0.0849, 0.581, 0.7844], ["O", "4e", 0.1475, 0.0734, 0.4527], ["O", "4e", 0.2349, 0.6025, 0.1549], ["O", "4e", 0.2782, 0.0781, 0.8452], ["O", "4e", 0.3507, 0.6028, 0.5387], ["O", "4e", 0.416, 0.0724, 0.2182], ["O", "4e", 0.4585, 0.5737, 0.8995]], "relaxed_in": "r²SCAN", "starting_structure": "a calculated one from the Materials Project"}, "notes_on_the_results": {"notes": ["Band gap by G₀W₀: 1.24 eV, indirect, from the zone-boundary point k = (0.5, 0.5, −0.5) to a point near k = (0, 0.25, 0). The least direct gap is 1.29 eV, at a point near k = (0, 0.36, 0). Other k-points, in another valley or along a flat band, lie so near an edge in energy that whether the gap is direct is too close to tell. Taken at face value, the valence band is 0.01 eV lower at a point near k = (0.29, 0.35, −0.58) than at the zone-boundary point k = (0.5, 0.5, −0.5), and the conduction band is 0.02 eV higher at Γ than at a point near k = (0, 0.25, 0). Here k is in the reciprocal axes of the conventional cell.", "On r²SCAN's bands, all moved by one shift, the equation binds the lowest singlet exciton by 0.28 eV below the least direct gap, with an electronic permittivity of 8.15 in the random-phase approximation, after numerical corrections to the 0.28 and 0.27 eV that meshes of 8 and 30 k-points give. On G₀W₀'s own levels, by a run on a coarse mesh, that becomes 0.28 eV.", "Whether the lowest singlet is bright is not settled, since a finer mesh or more bands may change the order of the lowest levels.", "Optical gap: 0.96 eV, with a numerical error of about 0.25 eV. That error's share from the basis isn't measured for this crystal, but is taken as 40% of G₀W₀'s correction for it, and at least 0.25 eV. The optical gap is an estimate of the indirect exciton's energy. Only the direct exciton is calculated, which lies at 1.01 eV, and the indirect one is taken to be bound as strongly. Light makes an indirect exciton only with a phonon, so absorption begins weakly.", "A quasiparticle at the edge has a weight of only 0.54, so one step of GW is unreliable.", "The compact d levels of Cu converge very slowly with the basis in GW, so where they form a band edge, the gap rests on the DFT code's correction for that basis, and may be off by a few tenths of an eV."], "on_the_method": {"caveats": ["The optical gap is an estimate of the indirect exciton's energy.", "The compact d levels of Cu converge very slowly with the basis in GW, so where they form a band edge, the gap rests on the DFT code's correction for that basis, and may be off by a few tenths of an eV."], "uncertainty_of_the_calculation": {"optical gap": "0.25 eV"}}}, "run_times": {"this_calculation": ["G₀W₀@r²SCAN quasiparticle energies with their ground state (48 atoms, 6 k-points, 1,472 bands, 100 eV screening cutoff): 34 s on 16 vCPUs (AMD EPYC).", "G₀W₀@r²SCAN quasiparticle energies with their ground state (48 atoms, 12 k-points, 1,472 bands, 100 eV screening cutoff): 1.7 min on 60 vCPUs (AMD EPYC).", "G₀W₀@r²SCAN quasiparticle energies without the basis correction, with their ground state (48 atoms, 12 k-points, 1,472 bands, 100 eV screening cutoff): 73 s on 16 vCPUs (Intel Xeon).", "G₀W₀@r²SCAN quasiparticle energies with the basis correction, with their ground state (48 atoms, 12 k-points, 977 bands, 100 eV screening cutoff): 88 s on 16 vCPUs (Intel Xeon).", "r²SCAN single point with band energies, 4 runs (48 atoms): from 24 s (48 k-points, bands at 6 k-points) to 80 s (64 k-points, bands at 1 k-point) on 16 vCPUs, summing to 3.3 min.", "r²SCAN DFPT permittivity and Born charges with their ground state (48 atoms, 100 k-points, 400-point k-mesh for the field's response in a reduced basis): 19 min on 32 vCPUs (AMD EPYC).", "BSE@r²SCAN singlet and triplet excitons with their ground state and RPA screening, 3 runs (48 atoms, 42 valence and 12 conduction bands, 446 empty bands in the screening, 50 eV screening cutoff): from 97 s (8 k-points) to 21 min (30 k-points) on 16 vCPUs, summing to 24 min.", "BSE@r²SCAN singlet and triplet excitons with their ground state and RPA screening (48 atoms, 8 k-points, 85 valence and 47 conduction bands, 1,454 empty bands in the screening, 110 eV screening cutoff): 11 min on 32 vCPUs (AMD EPYC).", "BSE@G₀W₀@r²SCAN singlet exciton with its quasiparticle energies and ground state (48 atoms, 8 k-points, 42 valence and 12 conduction bands, 1,260 empty bands in the screening, 100 eV screening cutoff): 41 min on 16 vCPUs (Intel Xeon).", "Together these used 37 vCPU-hours."]}}